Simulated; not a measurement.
{"title": "The resistivity that dilute O adds to Ni2Si", "method": "Plane-wave PAW DFT in our DFT code, at 570 eV with a Fermi–Dirac smearing of 0.1 eV. In a small cell of 72 sites, r²SCAN relaxed each defect from one or more shaken starts with no symmetry, and the lowest end was searched for lower electronic and magnetic states in each functional but LAK, which is run without spin, and only where r²SCAN finds no moment. A moment that gains under 0.01 eV is dropped. That form, and up to two within 0.2 eV of it, were then relaxed with their symmetry held in a large cell of 192 sites at the crystal's own lattice, which chose between them. The resistivity is that of a lone defect in the infinite metal, to all orders in the large cell's self-consistent potential (on 3×3×3 k-points), and is averaged over its equivalent sites and orientations. One at.% is one defect for each 100 of the crystal's atoms. At the Si site, a separate search in that small cell began with the guest in holes beside the empty site, or in the place of an unlike neighbour that had moved onto it. A few of its lowest new ends were further starts, and were ranked in the large cell too. One is taken if it's lower by about 0.02 eV or more. PBEsol, RPBE and LAK take the same structure, scaled to their own volume of the crystal. It's the cold, dilute limit, with no phonons, clusters or Kondo effect, and with no spin–orbit coupling unless that is named.", "our tests": "In our r²SCAN tests on about ten symmetric defects in six good metals, a denser mesh or a smearing of 0.04 eV changed the resistivity by at most 2%, and a cell of half the size by at most 4% (or 5% for one very weak scatterer). On 28 impurities' places, about twice as many fresh starts of the same kinds found nothing lower by more than about 0.01 eV, but other kinds of start often did. The functionals' spread is no bound on the error. Every guest between the sites also had a separate search, which began with it in a host atom's place. That found a lower form for about one in twelve, all in compounds, and their records give that form or tell of it. About half of all the guests between the sites also had a wider search in VASP, which led to a form lower than ours for about 4% of them, so some of the rest probably have one too. Where H, B, C, N, O, F, P, S, Cl or Ar stands for a host atom, it was also searched from farther off that site. That found a lower form or pair at about one site in five, as their records say. Other guests had that search only in a few roomy hosts. About 600 of the searched sites also had a wider search in VASP, which led to a still lower form or pair at about 4% of them, so some of the rest probably have one too.", "lab check": "This method passed its lab check on elemental metals. The main method differed from the measured residual resistivities of 67 solutes and vacancies, in 12 elemental metals, by 30% on average, where our limit for passing is 35%. The 6 vacancies were off by a factor of 1.6 on average (5 too high), and the 12 solutes in cobalt by a factor of 1.6 on average (11 too low). The worst was a magnetic solute, too low by a factor of 4.9 in r²SCAN, but within a quarter in three other functionals. The main method differed from 6 less certain values, among them Ru's only two, by a factor of 2.3 on average. We found no measurement for Rh, Ir or a compound.", "host": {"formula": "Ni2Si", "structure": "δ phase", "space group": "Pnma (62)", "a, b and c in r²SCAN, Å": [4.929, 3.699, 7.012]}, "defects": [{"defect": "O between the sites", "the added resistivity in the dilute limit, in µΩ·cm per at.%, as a mean over directions": {"r²SCAN": 23.3, "PBEsol": 23.3, "RPBE": 23.7, "LAK": 23.9}, "the methods' range, as % of their mean": 3, "that resistivity along each axis, in r²SCAN": {"a": 22.6, "b": 21.9, "c": 25.5}, "that resistivity from the small cell, in r²SCAN": {"relaxed": 23.7}, "the relaxed defect, in r²SCAN": {"nearest atoms' distances from it, Å (and those of their sites in the perfect crystal)": ["2 Si at 1.75 (1.60)", "2 Ni at 2.06 (1.73)", "2 Ni at 2.18 (1.91)"], "largest move of a host atom, Å": 0.33, "swelling of the crystal at a fixed number of sites, Å³, from the stress": 9.3, "Bader charge, e": -1.61, "host atoms' median Bader charges, e": {"Si": 0.57}}, "search": {"starts": 11, "of which ended in this form": 1, "next lowest ends, in r²SCAN": [{"eV higher, in the small cell": 0.67, "nearest atoms": {"Si": 1, "Ni": 3}, "shortest distance, Å": 1.64}, {"eV higher, in the small cell": 0.68, "nearest atoms": {"Si": 2, "Ni": 4}, "shortest distance, Å": 1.7}, {"eV higher, in the small cell": 0.98, "nearest atoms": {"Si": 1, "Ni": 3}, "shortest distance, Å": 1.64}]}}, {"defect": "O bound to a vacancy on the Si site", "the added resistivity in the dilute limit, in µΩ·cm per at.%, as a mean over directions": {"r²SCAN": 34.9, "PBEsol": 34.8, "RPBE": 35.5, "LAK": 36.1}, "the methods' range, as % of their mean": 4, "that resistivity along each axis, in r²SCAN": {"a": 34.2, "b": 32.4, "c": 38.1}, "that resistivity from the small cell, in r²SCAN": {"relaxed": 34.4, "with the host's atoms left on their sites": 35.4}, "the relaxed defect, in r²SCAN": {"nearest atoms' distances from it, Å (and those of their sites in the perfect crystal)": ["1 Si at 1.69 (1.54)", "1 Ni at 1.97 (1.73)", "1 Ni at 1.98 (1.74)", "1 Ni at 2.00 (1.90)", "1 Ni at 2.07 (1.93)"], "largest move of a host atom, Å": 0.25, "distance from the site's middle, Å": 1.66, "swelling of the crystal at a fixed number of sites, Å³, from the stress": 2.2, "Bader charge, e": -1.4, "host atoms' median Bader charges, e": {"Si": 0.56}}, "search": {"starts": 8, "of which ended in this form": 1, "next lowest ends, in r²SCAN": [{"eV higher, in the large cell": 0.37, "nearest atoms": {"Ni": 5}, "shortest distance, Å": 1.95}, {"eV higher, in the large cell": 0.48, "nearest atoms": {"Ni": 4}, "shortest distance, Å": 1.91}]}}, {"defect": "O bound to a vacancy on the Ni site 4c (number 1)", "the added resistivity in the dilute limit, in µΩ·cm per at.%, as a mean over directions": {"r²SCAN": 27.1, "PBEsol": 26.8, "RPBE": 27.2, "LAK": 27.9}, "the methods' range, as % of their mean": 4, "that resistivity along each axis, in r²SCAN": {"a": 27.3, "b": 25.6, "c": 28.3}, "that resistivity from the small cell, in r²SCAN": {"relaxed": 27.0, "with the host's atoms left on their sites": 25.8}, "the relaxed defect, in r²SCAN": {"nearest atoms' distances from it, Å (and those of their sites in the perfect crystal)": ["1 Si at 1.71 (1.60)", "1 Si at 1.72 (1.63)", "1 Ni at 2.06 (1.82)", "1 Ni at 2.13 (1.89)"], "largest move of a host atom, Å": 0.26, "distance from the site's middle, Å": 1.57, "swelling of the crystal at a fixed number of sites, Å³, from the stress": 4.5, "Bader charge, e": -1.62, "host atoms' median Bader charges, e": {"Si": 0.56}}, "search": {"starts": 7, "of which ended in this form": 3, "next lowest ends, in r²SCAN": [{"eV higher, in the small cell": 0.58, "nearest atoms": {"Si": 2, "Ni": 2}, "shortest distance, Å": 1.7}, {"eV higher, in the small cell": 0.67, "nearest atoms": {"Si": 1, "Ni": 2}, "shortest distance, Å": 1.65}, {"eV higher, in the small cell": 1.76, "nearest atoms": {"Si": 2, "Ni": 2}, "shortest distance, Å": 1.69}]}}, {"defect": "O bound to a vacancy on the Ni site 4c (number 2)", "the added resistivity in the dilute limit, in µΩ·cm per at.%, as a mean over directions": {"r²SCAN": 33.0, "PBEsol": 32.8, "RPBE": 33.2, "LAK": 33.9}, "the methods' range, as % of their mean": 3, "that resistivity along each axis, in r²SCAN": {"a": 29.9, "b": 32.5, "c": 36.5}, "that resistivity from the small cell, in r²SCAN": {"relaxed": 31.9, "with the host's atoms left on their sites": 27.8}, "the relaxed defect, in r²SCAN": {"nearest atoms' distances from it, Å (and those of their sites in the perfect crystal)": ["1 Si at 1.68 (1.51)", "1 Si at 1.78 (2.11)", "1 Ni at 2.04 (1.80)"], "largest move of a host atom, Å": 0.37, "distance from the site's middle, Å": 1.03, "swelling of the crystal at a fixed number of sites, Å³, from the stress": 3.4, "Bader charge, e": -1.61, "host atoms' median Bader charges, e": {"Si": 0.56}}, "search": {"starts": 6, "of which ended in this form": 3, "next lowest ends, in r²SCAN": [{"eV higher, in the large cell": 0.02, "nearest atoms": {"Si": 2, "Ni": 2}, "shortest distance, Å": 1.69}, {"eV higher, in the small cell": 0.51, "nearest atoms": {"Si": 2, "Ni": 1}, "shortest distance, Å": 1.7}]}, "doubts": ["Some of these results are doubtful; see the notes after them."], "notes_on_the_results": {"doubts": ["Another form lies within 0.04 eV, and may be the real one."]}}], "where it sits": {"about": "Each place's energy over the lowest one's, in eV, with any host atom that it replaces returned to the crystal. Vibrations are left out, and this doesn't say how much dissolves. The energies depend on the host's chemical potentials, and are given at the two outer bounds, where one of its own point defects costs nothing. A compound that forms a second phase first can stop an eV or more short of either. A functional is left out if those defects lack it, or if in it they would form by themselves. A place that is lowest at both bounds is lowest at any composition, and otherwise these don't settle it.", "at the bound that is rich in Ni": {"between the sites": {"r²SCAN": 0.33, "PBEsol": 0.15, "RPBE": 0.31}, "bound to a vacancy on the Si site": {"r²SCAN": 0.0, "PBEsol": 0.0, "RPBE": 0.0}, "bound to a vacancy on the Ni site 4c (number 1)": {"r²SCAN": 0.4, "PBEsol": 0.36, "RPBE": 0.36}, "bound to a vacancy on the Ni site 4c (number 2)": {"r²SCAN": 0.58, "PBEsol": 0.42, "RPBE": 0.4}}, "at the bound that is rich in Si": {"between the sites": {"r²SCAN": 1.04, "PBEsol": 0.87, "RPBE": 0.98}, "bound to a vacancy on the Si site": {"r²SCAN": 2.95, "PBEsol": 2.9, "RPBE": 2.71}, "bound to a vacancy on the Ni site 4c (number 1)": {"r²SCAN": 0.0, "PBEsol": 0.0, "RPBE": 0.0}, "bound to a vacancy on the Ni site 4c (number 2)": {"r²SCAN": 0.17, "PBEsol": 0.06, "RPBE": 0.04}}, "halfway between those": {"between the sites": {"r²SCAN": 0.48, "PBEsol": 0.33, "RPBE": 0.47}, "bound to a vacancy on the Si site": {"r²SCAN": 1.27, "PBEsol": 1.27, "RPBE": 1.17}, "bound to a vacancy on the Ni site 4c (number 1)": {"r²SCAN": 0.0, "PBEsol": 0.0, "RPBE": 0.0}, "bound to a vacancy on the Ni site 4c (number 2)": {"r²SCAN": 0.17, "PBEsol": 0.06, "RPBE": 0.04}}}, "series": ["The resistivity of O between the sites in conductors for wiring", "The resistivity of foreign atoms between the sites of Ni2Si", "The resistivity of O in place of an atom in conductors for wiring", "The resistivity of foreign atoms on the Si site of Ni2Si", "The resistivity of foreign atoms on the Ni site 4c (number 1) of Ni2Si", "The resistivity of foreign atoms on the Ni site 4c (number 2) of Ni2Si"], "structures, in r²SCAN": {"crystal": {"primitive vectors, Å": [[0.0, -3.699, 0.0], [-4.9287, 0.0, 0.0], [0.0, 0.0, -7.0117]], "atoms, Å": ["Si -1.0332 -2.7742 -6.2098", "Si -3.8955 -0.9247 -0.8019", "Si -3.4975 -2.7742 -4.3077", "Si -1.4312 -0.9247 -2.7039", "Ni -0.2097 -2.7742 -1.4455", "Ni -4.719 -0.9247 -5.5661", "Ni -2.6741 -2.7742 -2.0603", "Ni -2.2546 -0.9247 -4.9514", "Ni -0.8422 -2.7742 -3.9257", "Ni -4.0865 -0.9247 -3.086", "Ni -3.3066 -2.7742 -6.5918", "Ni -1.6221 -0.9247 -0.4198"], "supercell, in primitive vectors": [[0, 0, 2], [2, 2, 1], [-2, 2, -1]]}, "O between the sites": {"place in the crystal, Å": [0.0, 0.0, 0.0], "nearest atoms, from there": ["O 0 0 0", "Si 1.169 -0.944 -0.897", "Si -1.169 0.944 0.897", "Ni 0.235 -1.091 1.728", "Ni -0.235 1.091 -1.728", "Ni -1.883 -0.978 -0.486", "Ni 1.883 0.978 0.486", "Si -1.065 -2.759 0.792", "Si 1.065 2.759 -0.792", "Ni -0.227 -2.736 -1.446", "Ni 0.227 2.736 1.446", "Ni -2.251 -0.908 2.06", "Ni 2.251 0.908 -2.06", "Ni 1.608 -2.751 0.421", "Ni -1.608 2.751 -0.421", "Si -1.469 -0.922 -2.743", "Si 1.469 0.922 2.743", "Ni 0.807 -0.921 -3.096", "Ni -0.807 0.921 3.096", "Ni 3.357 -0.921 -0.402", "Ni -3.357 0.921 0.402", "Ni 2.715 -0.926 2.086", "Ni -2.715 0.926 -2.086", "Ni 2.251 -2.797 -2.08", "Ni -2.251 2.797 2.08", "Si 1.449 -2.78 2.746", "Si -1.449 2.78 -2.746"]}, "O bound to a vacancy on the Si site": {"place of the site that lost its atom, Å": [-1.033, -2.774, -6.21], "nearest atoms, from there": ["O 1.053 -0.98 -0.834", "Ni 0.108 0.016 2.239", "Ni -0.545 1.838 -1.221", "Ni -2.247 0 -0.364", "Ni -0.697 -1.857 -1.223", "Ni 1.253 1.866 0.689", "Ni 1.216 -1.931 0.878", "Ni -1.214 1.889 1.211", "Ni 0.788 0.136 -2.447", "Ni -1.244 -1.919 1.26", "Ni 2.777 0.052 -0.323", "Si -2.36 -0.007 1.886", "Si 2.377 0.014 1.918", "Si 2.018 1.851 -1.554", "Ni -1.674 0 -2.87", "Si 2.172 -1.901 -1.712", "Si 0.017 3.675 -0.014", "Si 0.003 -3.696 -0.013", "Si -2.799 1.832 -1.594", "Si -2.894 -1.832 -1.589", "Si -0.398 -1.84 3.47", "Si -0.43 1.843 3.477", "Si -0.402 1.851 -3.515", "Si -0.419 -1.843 -3.517", "Ni 1.842 1.856 3.145", "Ni 1.881 -1.845 3.185", "Ni -3.673 1.857 0.643", "Ni 3.277 -0.029 -2.859", "Ni 0.814 -3.704 -2.27", "Ni 2.638 -3.693 -0.384", "Ni 1.85 -1.854 -3.917"]}, "O bound to a vacancy on the Ni site 4c (number 1)": {"place in the crystal, Å": [-0.21, -2.774, -1.446], "nearest atoms, from there": ["O 0.104 -0.888 1.294", "Si 1.259 1.812 0.655", "Si 1.326 -1.815 0.525", "Si -0.929 0.044 2.29", "Si -1.191 1.825 -1.221", "Ni -0.61 -0.006 -2.439", "Ni 2.449 -0.001 -0.591", "Ni -2.483 0.011 -0.642", "Ni -1.43 1.862 1.042", "Si -1.248 -1.863 -1.292", "Ni 1.068 1.854 -1.617", "Ni -1.65 -1.921 0.953", "Ni 1.04 -1.871 -1.674", "Ni 2.059 0.042 1.927", "Si 1.651 0.002 -2.833", "Ni 0.429 1.82 2.86", "Ni -3.125 -0.002 1.844", "Ni -0.015 -3.661 -0.02", "Ni 0.004 3.667 0.013", "Ni 0.449 -1.956 3.103", "Ni 3.539 -1.84 1.028", "Ni 3.564 1.869 1.022", "Si -3.678 1.852 0.628", "Si -3.83 -1.856 0.649", "Si 3.696 -1.85 -1.265", "Si 3.702 1.854 -1.263", "Si -3.302 0.001 -2.868"]}, "O bound to a vacancy on the Ni site 4c (number 2)": {"place in the crystal, Å": [-0.842, -2.774, -3.926], "nearest atoms, from there": ["O 0.266 0.407 -0.907", "Si 1.907 0.011 -0.351", "Si -0.587 -1.779 1.144", "Si -0.539 1.86 1.257", "Ni 0.606 0.018 2.31", "Si -0.203 -0.116 -2.43", "Ni -1.434 1.914 -0.938", "Ni -1.835 0.027 1.825", "Ni -1.449 -1.9 -1.049", "Ni 1.679 -1.901 0.823", "Si -2.699 0 -0.384", "Ni 1.758 1.955 0.892", "Ni 1.07 -2.024 -1.732", "Ni 1.128 2.091 -1.676", "Ni 3.056 -0.004 1.8", "Ni -2.447 -0.004 -2.639", "Ni 2.469 -0.018 -2.656", "Ni 0 -3.685 -0.007", "Ni 0.036 3.717 0.026", "Ni -3.242 -1.849 0.831", "Ni -3.261 1.858 0.85", "Ni -0.737 -1.828 3.471", "Ni -0.797 1.846 -3.465", "Ni 3.487 1.724 -0.98", "Ni 3.473 -1.761 -1.009", "Si 1.84 -1.838 3.099", "Ni -0.753 1.844 3.528"]}}, "run_times": ["r²SCAN relaxation of the perfect crystal in our DFT code (12 atoms): 24 s on 8 vCPUs (AMD EPYC).", "r²SCAN relaxations from several starts, without symmetry, in our DFT code, 5 runs (72 to 73 atoms): 539 to 2,747 s each on 16 vCPUs (AMD EPYC, Intel Xeon, Intel Xeon 6975P-C, Intel Xeon Platinum 8488C).", "r²SCAN search for lower electronic states in our DFT code, 3 runs (72 to 73 atoms): 520 to 1,173 s each on 16 vCPUs (AMD EPYC).", "PBEsol stresses of the perfect crystal, for its volume, in our DFT code (12 atoms): 58 s on 8 vCPUs (AMD EPYC).", "PBEsol search for lower electronic states in our DFT code, 2 runs (72 to 73 atoms): 304 to 633 s each on 16 vCPUs (AMD EPYC, Intel Xeon).", "RPBE stresses of the perfect crystal, for its volume, in our DFT code (12 atoms): 58 s on 8 vCPUs (AMD EPYC).", "RPBE search for lower electronic states in our DFT code (73 atoms): 905 s on 16 vCPUs (Intel Xeon).", "r²SCAN relaxation in our DFT code, 7 runs (192 to 193 atoms): 338 to 2,389 s each on 16 vCPUs (AMD EPYC, Intel Xeon, Intel Xeon Platinum 8488C).", "r²SCAN residual resistivity in our DFT code, 11 runs (72 to 193 atoms): 248 to 879 s each on 16 vCPUs (AMD EPYC, Intel Xeon, Intel Xeon 6975P-C).", "PBEsol residual resistivity in our DFT code, 3 runs (192 to 193 atoms): 374 to 445 s each on 16 vCPUs (AMD EPYC, Intel Xeon 6975P-C).", "RPBE residual resistivity in our DFT code, 4 runs (192 to 193 atoms): 307 to 1,648 s each on 16 vCPUs (AMD EPYC, Intel Xeon, Intel Xeon 6975P-C).", "LAK stresses of the perfect crystal, for its volume, in our DFT code (12 atoms): 73 s on 8 vCPUs (AMD EPYC).", "LAK residual resistivity in our DFT code, 4 runs (192 to 193 atoms): 451 to 1,252 s each on 16 vCPUs (AMD EPYC, AMD EPYC 9R45, Intel Xeon).", "r²SCAN single point on the perfect supercell in our DFT code, 2 runs (72 to 192 atoms): 26 to 31 s each on 16 vCPUs (AMD EPYC).", "PBEsol single point on the perfect supercell in our DFT code (192 atoms): 29 s on 16 vCPUs (AMD EPYC).", "RPBE single point on the perfect supercell in our DFT code (192 atoms): 29 s on 16 vCPUs (AMD EPYC).", "r²SCAN stresses of the perfect crystal, for its volume, in our DFT code (12 atoms): 62 s on 8 vCPUs (AMD EPYC).", "RPBE search for lower electronic states in our DFT code, in which at least one calculation stopped for want of memory, 3 runs: 125 to 227 s each on 16 vCPUs (AMD EPYC, AMD EPYC 9R45).", "RPBE search for lower electronic states in our DFT code, 3 runs (72 atoms): 27 to 30 s each on one H100.", "r²SCAN search for lower electronic states in our DFT code, in which at least one calculation stopped for want of memory: 940 s on 16 vCPUs (AMD EPYC).", "r²SCAN search for lower electronic states in our DFT code (72 atoms): 45 s on one H100.", "PBEsol search for lower electronic states in our DFT code, in which at least one calculation stopped for want of memory, 2 runs: 474 to 1,048 s each on 16 vCPUs (AMD EPYC, Intel Xeon Platinum 8488C).", "PBEsol search for lower electronic states in our DFT code, 2 runs (72 atoms): 25 s each on one H100.", "PBEsol residual resistivity in our DFT code, in which at least one calculation stopped for want of memory: 887 s on 16 vCPUs (Intel Xeon Platinum 8488C).", "PBEsol residual resistivity in our DFT code (192 atoms): 29 s on one H100."]}